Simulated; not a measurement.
{"formula": "CuSbS3", "space_group": "R-3", "property": "lattice thermal conductivity", "of": {"temperature_K": 300}, "method": {"name": "the phonons' Boltzmann equation with three-phonon, four-phonon and isotope scattering, and wave-like tunnelling between branches, on forces from r²SCAN+rVV10", "program": "The DFT code, phono3py 4.13 and FourPhonon 1.3, with our own scripts for the force constants", "known_error": "In our test of r²SCAN+rVV10 near 300 K on 14 crystals of layers or chains, and none of molecules, it was typically a factor of 1.4 from the measured value, and mostly too high."}, "notes": ["The conductivity is a mean over directions, for the perfect lattice as it is at 0 K, whether or not that survives to this temperature.", "The force constants were fitted to the forces in 142 randomly displaced supercells, without the long-range forces of Born charges, for which the crystal's gap in r²SCAN+rVV10 is too narrow.", "Across weak bonds the value is the least sure: in three layered crystals, other random supercells moved it by 11 to 24%, and the ratio of the best direction to the worst by up to 37%.", "The strongest bonds set the cubic forces' share, which says little of a loosely held atom.", "The carriers' medians are weighted by the heat that each mode carries, and that of the free path needn't be the product of the other two. These medians follow whichever modes still carry the heat, so more scattering can raise them.", "The carriers' speed along a direction is only its part that way, and the figures that name no direction are of the mean.", "Branches are counted from the lowest at each wavevector.", "The phonons' mesh has 1,089 wavevectors, and a listed mode's share of the heat is that of all its equivalent wavevectors together. The modes nearest Γ also stand for the longer waves that the mesh misses, so their shares, and those of the lowest frequencies, depend on the mesh.", "Tunnelling between branches is in the conductivity, and is left out of the shares of the heat and of the medians.", "The grains' walls are taken to scatter every phonon. The values by axis within one grain include tunnelling.", "The crystal is taken as perfectly ordered, and any mixing of its elements on one kind of site, as in a solid solution, would usually lower the conductivity, and greatly if their masses differ widely.", "Wavevectors q are in the reciprocal axes of the conventional cell.", "The values leave out spin–orbit coupling.", "The remaining notes are on the crystal's structure and ground state.", "r²SCAN+rVV10 puts Cu's and Ag's filled d levels too high, so such a compound's gap is typically 0.6 to 1.1 eV too narrow, and can close."], "values": {"conductivity_W_per_m_K": 12, "conductivity_by_axis_W_per_m_K": {"a": 18, "b": 18, "c": 2.3}, "isotopically_pure_conductivity_W_per_m_K": 13, "conductivity_in_100_nm_grains_W_per_m_K": 5.6, "conductivity_by_axis_within_one_100_nm_grain_W_per_m_K": {"a": 7.8, "b": 7.8, "c": 1.0}, "frequency_below_which_heat_is_carried_in_100_nm_grains_cm-1": {"50%": 58, "90%": 123}, "percent_of_heat_by_the_lowest_three_branches_in_100_nm_grains": 67, "lattice_thermal_diffusivity_mm2_per_s": 6.9, "isochoric_heat_capacity_MJ_per_m3_K": 1.81, "heat_carriers": {"median_free_path_nm": 120, "median_speed_km_per_s": 3.1, "median_lifetime_ps": 37, "percent_of_heat_capacity_that_carries_half_the_heat": 0.83}, "heat_carriers_along_the_best_direction": {"median_speed_km_per_s": 2.8, "median_lifetime_ps": 35, "percent_of_heat_capacity_that_carries_half_the_heat": 0.5}, "heat_carriers_along_the_worst_direction": {"median_speed_km_per_s": 1.6, "median_lifetime_ps": 50, "percent_of_heat_capacity_that_carries_half_the_heat": 0.14}, "frequency_below_which_heat_is_carried_cm-1": {"50%": 46, "90%": 111}, "percent_of_heat_by_frequency_cm-1": {"0 to 20": 8, "20 to 40": 39, "40 to 60": 21, "60 to 80": 14, "80 to 100": 7, "100 to 120": 3, "120 to 140": 6, "over 140": 2}, "percent_of_heat_by_branch": {"1": 18, "2": 25, "3": 37, "4": 5, "5": 3, "6": 1, "7 to 30": 11}, "modes_that_carry_the_most_heat": [{"branch": 3, "at": "q = (1/11, 0, 0)", "equivalent_wavevectors": 6, "frequency_cm-1": 32, "speed_km_per_s": 5.7, "lifetime_ps": 160, "percent_of_heat": 8.5}, {"branch": 3, "at": "q = (1/11, 0, 1/3)", "equivalent_wavevectors": 6, "frequency_cm-1": 34, "speed_km_per_s": 5.4, "lifetime_ps": 110, "percent_of_heat": 5.0}, {"branch": 3, "at": "q = (0, 1/11, 1/3)", "equivalent_wavevectors": 6, "frequency_cm-1": 33, "speed_km_per_s": 5.4, "lifetime_ps": 110, "percent_of_heat": 4.9}, {"branch": 2, "at": "q = (1/11, 0, 0)", "equivalent_wavevectors": 6, "frequency_cm-1": 19, "speed_km_per_s": 3.3, "lifetime_ps": 130, "percent_of_heat": 2.4}, {"branch": 3, "at": "q = (1/11, 1/11, 0)", "equivalent_wavevectors": 6, "frequency_cm-1": 55, "speed_km_per_s": 5.4, "lifetime_ps": 47, "percent_of_heat": 1.8}, {"branch": 2, "at": "q = (0, 1/11, 1/3)", "equivalent_wavevectors": 6, "frequency_cm-1": 20, "speed_km_per_s": 3.1, "lifetime_ps": 110, "percent_of_heat": 1.7}, {"branch": 3, "at": "q = (2/11, −1/11, 1/3)", "equivalent_wavevectors": 6, "frequency_cm-1": 55, "speed_km_per_s": 5.4, "lifetime_ps": 46, "percent_of_heat": 1.6}, {"branch": 2, "at": "q = (1/11, 0, 1/3)", "equivalent_wavevectors": 6, "frequency_cm-1": 20, "speed_km_per_s": 3.1, "lifetime_ps": 97, "percent_of_heat": 1.5}], "heat_capacity_weighted_anharmonic_linewidth_percent_of_frequency": 1.2, "cubic_forces_at_classical_thermal_displacements_percent_of_harmonic": 17, "four_phonon_percent_of_heat_carrying_phonons_scattering": 9, "tunnelling_percent_of_conductivity": 1}, "structure": {"cell": {"a": 6.282, "c": 18.16}, "sites": [["Cu", "6c", 0, 0, 0.0752], ["Sb", "6c", 0, 0, 0.3345], ["S", "18f", 0.0033, 0.3522, 0.9168]], "relaxed_in": "r²SCAN+rVV10", "starting_structure": "a calculated one from the Alexandria database"}, "ground_state": {"method": "r²SCAN+rVV10", "program": "dft", "energy_above_hull_meV_per_atom": 38, "magnetic_order": "none"}, "notes_on_the_results": {"notes": ["The conductivity would be 14% higher without four-phonon scattering, and 7% lower in the relaxation-time approximation.", "Our own correction for the longest sound waves, which phono3py's mesh samples poorly, gives 11% of the conductivity.", "By the fitted force constants, the lowest optical mode at Γ is 79 cm⁻¹, moving the atoms mostly along c, with 85% of its kinetic energy on Sb and 15% on S; and the lowest mode of the waves that double the cell, at q = (0, 0, 3/2), is 22 cm⁻¹, moving the atoms mostly perpendicular to c, with 46% of its kinetic energy on Sb, 32% on S and 22% on Cu. Under 40 cm⁻¹ the fit can be off by tens of cm⁻¹, and can hide a weak instability. A mode can be low because its atoms are heavy, so these shares needn't show which atom is held most loosely.", "A separate calculation of its harmonic spectrum, by frozen waves, found no imaginary mode at its own wavevectors."]}, "run_times": {"this_property": ["Drawing of randomly displaced supercells: 2 s on 4 vCPUs (AMD EPYC).", "r²SCAN+rVV10 single point, 146 runs: from 8 s (40 atoms, 16 k-points) to 56 s (50 atoms, 48 k-points) on 16 vCPUs (AMD EPYC), summing to 53 min.", "phono3py and FourPhonon, phonon Boltzmann transport with three-phonon scattering and randomly sampled four-phonon processes, after a fit of force constants to given forces (10 atoms, 1,089 three-phonon q-points): 4.0 min on 16 vCPUs (AMD EPYC).", "Together these used 15 vCPU-hours."]}}